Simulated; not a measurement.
{"formula": "MgPd4GaAl2", "space_group": "R-3m", "property": "optical response and colour of a metal", "method": {"name": "r²SCAN", "program": "dft", "known_error": "In our tests on 21 metals, its reflectance near 633 nm missed the measured one by 4 percentage points in the median, but by 19 to 28 in copper, TiN and AuAl₂, and in an earlier test by 38 in VN."}, "notes": ["The spectrum is that of independent particles, without local fields or spin–orbit coupling. The free electrons' damping isn't calculated, but taken as 0.1 eV. The transitions between bands are smeared by 0.1 eV, and their lifetimes, which would smooth peaks and dips, are left out.", "A reflectance is a flat surface's at normal incidence, and the colour is that of its mirror reflection in daylight. They and ε are means over polarisations. The film is free-standing and has that mean ε, and the sunlight is AM1.5G. The sphere is far smaller than the wavelength, and a value for a range is a mean over photon energy. The dip is the lowest clear local minimum from 390 to 750 nm, and its place is only rough.", "The lowest plasmon is taken as the first energy at which ε₁ rises through zero with an ε₂ under 2, or under 5 if that zero is sharp. The strongest peak of energy loss can lie far higher. Over 8 eV ε₁ often grazes zero, so the plasmon can be many eV wide, and another zero could have counted. Its energy hasn't been tested against measurement."], "structure": {"cell": {"a": 4.358, "c": 21.284}, "sites": [["Mg", "3a", 0, 0, 0], ["Pd", "6c", 0, 0, 0.1278], ["Pd", "6c", 0, 0, 0.3786], ["Ga", "3b", 0, 0, 0.5], ["Al", "6c", 0, 0, 0.2517]], "relaxed_in": "r²SCAN", "starting_structure": "a calculated one from the Alexandria database"}, "values": {"unscreened_plasma_energy_of_free_electrons_eV": 7.09, "least_unscreened_plasma_energy_over_polarisations_eV": 6.13, "polarisation_of_plasmon_and_onset": "across c", "lowest_plasmon_eV": 16.31, "interband_onset_eV": null, "reflectance_percent": {"450 nm": 29, "550 nm": 53, "633 nm": 84, "650 nm": 87}, "permittivity_at_633_nm": {"ε1": -8.3, "ε2": 2.5}, "dip_in_reflectance": {"wavelength_nm": 480, "reflectance_percent": 27}, "interband_ε2": {"0.5 eV": 49, "0.75 eV": 26, "1 eV": 8.1, "1.25 eV": 3.6, "1.5 eV": 2.1, "2 eV": 1.9, "3 eV": 7.5, "5 eV": 6.4}, "plasmonic_quality_−ε1/ε2_at_633_nm": 3.4, "colour_CIELAB": {"L*": 79, "a*": 18, "b*": 32, "C*": 36}, "sunlight_absorbed_by_an_opaque_piece_percent": 25, "daylight_through_a_10_nm_film_percent": 67, "width_of_hyperbolic_range_eV": 0.0, "absorption_of_a_small_sphere_in_water_um2_per_um3": {"400 to 700 nm": 36, "700 to 1350 nm": 1.2}, "mean_interband_ε2_from_800_to_2500_nm": 14}, "ground_state": {"method": "r²SCAN", "program": "dft", "energy_above_hull_meV_per_atom": 29, "magnetic_order": "none"}, "notes_on_the_results": {"notes": ["The free electrons' plasma energy is 7.09 eV (7.5 across c and 6.1 along c). The plasmon is given for light polarised across c, where the crystal conducts best. That polarisation's ε₁ first rises through zero at 2.48 eV, but with an ε₂ of 4.2 that is too damped to count as a plasmon. With such a loss a zero counts only if its width is under a fifth of its energy, and this one's width is 0.78 eV. The lowest zero that is sharp, or has little loss, is the plasmon at 16.31 eV.", "Up to 8 eV, the mean ε₂ of the transitions between bands has a local peak of 8.3 at 3.8 eV. For light polarised across c, the ε₂ of the transitions between bands is already over 1 at 0.3 eV, the lowest energy that is looked at, so no onset is given. But it falls under 1 higher up. Counting only energies below 5 eV, it stays there longest from 1.53 eV, and that stretch ends at 1.80 eV. A clear window, in which it stays under 1 just above the plasmon, is looked for only where the plasmon lies under 5 eV.", "Between 0.5 and 5 eV, a small sphere of it in water absorbs with its most prominent peak at 2.21 eV, where its cross-section for each volume is 75 μm² per μm³ and ε is −3.4 + 3.0i for the polarisation that absorbs most. The sphere's plasmon needs ε₁ near −3.5 and a small ε₂.", "From 4.19 eV to 4.62 eV, ε₁ is negative for one polarisation and positive for another, and that is the widest of several such stretches. But to count as hyperbolic it has to be larger in size than ε₂ in both, and no such range is 0.05 eV wide. Within that stretch it comes nearest at 4.58 eV, where ε is −0.12 + 6.4i across c and 0.13 + 6.6i along c."]}, "run_times": {"this_property": ["r²SCAN single point with independent-particle optics (8 atoms, 500 k-points, 109 bands, k·p interpolation between the k-points): 91 s on 4 vCPUs (AMD EPYC)."]}}